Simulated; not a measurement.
{"formula": "La2PtGa5", "space_group": "Cmcm", "property": "Bader charges", "method": {"name": "r²SCAN, with Bader's analysis of the density", "program": "our DFT code", "known_error": "In our tests on over 100 crystals, our DFT code's and VASP's mean charges of an element differed by 0.01 e in the median, and by about 0.3 e at most, in perchlorates, where our DFT code's match a calculation with all the electrons."}, "notes": ["Sites are numbered by element in the order of the structure's list, and are given only where an element's atoms differ by 0.05 e or more.", "A Bader charge is not an oxidation state: in a salt it's usually smaller, and in an alloy it also counts how the atoms share the space.", "Our own script averages the atoms' charges, and gives any maximum of the density on a bond between two like atoms of a non-metal or metalloid to those atoms.", "Electrons between the atoms, as in an electride, count as an atom's unless the density has a maximum there.", "The values leave out spin–orbit coupling."], "structure": {"cell": {"a": 4.25, "b": 17.91, "c": 9.024}, "sites": [["La", "4a", 0, 0, 0], ["La", "4c", 0, 0.2047, 0.25], ["Pt", "4c", 0, 0.5664, 0.25], ["Ga", "4c", 0, 0.4254, 0.25], ["Ga", "8f", 0, 0.1792, 0.6115], ["Ga", "8f", 0, 0.3603, 0.513]], "relaxed_in": "r²SCAN", "starting_structure": "a calculated one from the Alexandria database"}, "values": {"mean_charges_e": {"La": 1.55, "Pt": -1.49, "Ga": -0.32}, "charges_of_unlike_sites_e": {"La1": 1.58, "La2": 1.51, "Ga1": -0.16, "Ga2": -0.41, "Ga3": -0.31}, "mean_basin_volumes_Å3": {"La": 22.3, "Pt": 28.4, "Ga": 19.8}}, "ground_state": {"method": "r²SCAN", "program": "our DFT code", "energy_above_hull_meV_per_atom": 88, "magnetic_order": "none"}, "run_times": {"this_property": ["Our DFT code, r²SCAN single point with Bader charges (16 atoms, 270 k-points): 16 s on 16 vCPUs (AMD EPYC)."]}}